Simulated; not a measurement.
{"formula": "RbW3Cl9", "space_group": "P-3", "property": "phonon spectrum", "method": {"name": "harmonic phonons by finite displacements in r²SCAN+U", "program": "The DFT code for the forces and phonopy 4.13 for the interpolation, with our own scripts for the force constants and sums", "known_error": "In our tests of r²SCAN on magnetic insulators, mostly with a U, the highest optical frequency at Γ, without any longitudinal shift, was typically 1% from the measured one and at worst 35% (17 crystals), and the entropy, which lacks the spins' part, up to 22% too low (4)."}, "notes": ["The force constants are from frozen waves at 8 distinct wavevectors, on a superlattice that is at least 17 Å across.", "Its magnetic state has less symmetry than its space group, as has any distortion that comes with it, which can split modes, and where it makes two kinds of one named point, the softer is listed.", "The LO–TO splitting is from Born charges and ε∞ found by perturbation theory with PBEsol+U, on the crystal as relaxed in PBEsol+U, with a U of 6.2 eV on W, so the longitudinal modes and the highest frequency are less sure than the rest.", "The sums over the modes are given whether or not the crystal survives to each temperature, and leave out anharmonicity, thermal expansion and the spins' part.", "The forces are those of its calculated ferrimagnetic order at 0 K.", "An instability between the calculated wavevectors could be missed, as could a weak one to a uniform strain.", "The Debye temperature is that of a Debye spectrum with the same mean frequency, and can lie far from the usual one, which rests on the sound waves.", "The dispersion's lines are in the reciprocal axes of the conventional cell, and run from Γ up to the wave that doubles the primitive cell. A point with * is interpolated, which is least sure for the lowest branches, and can make a real mode imaginary. At ζ = 0 the longitudinal modes have their shift for that direction. The moments make some equivalent directions unlike. Each line is only one of those, and its indices don't say which.", "The values leave out spin–orbit coupling.", "The remaining notes are on the crystal's structure and ground state.", "The gap in r²SCAN+U may be too narrow, but a U on Mo or W can also open a gap in a crystal that is really a metal.", "The magnetic orders were compared without spin–orbit coupling, which is strong on W, and can change which is lowest.", "r²SCAN+U can choose the wrong magnetic order, or give one to a crystal that really has none."], "caution": "The crystal's structure or ground state is in some doubt; see the notes after the results.", "values": {"has_imaginary_modes": false, "highest_frequency_cm-1": 334, "optical_frequencies_at_gamma_cm-1": [18, 34, 34, 46, 48, 49, 50, 57, 58, 63, 72, 75, 77, 79, 84, 86, 86, 88, 91, 93, 104, 106, 107, 108, 110, 120, 125, 128, 129, 131, 132, 133, 138, 138, 142, 149, 151, 152, 156, 157, 158, 160, 160, 160, 162, 259, 260, 262, 263, 263, 264, 265, 267, 269, 270, 273, 274, 291, 296, 296, 297, 298, 298, 306, 307, 308, 309, 314, 314, 315, 318, 320, 323, 328, 334], "frequencies_at_zone_boundary_cm-1": {"M": [15, 21, 23, 32, 34, 37, 41, 45, 48, 53, 58, 58, 62, 72, 75, 75, 78, 82, 85, 87, 88, 91, 93, 104, 106, 107, 108, 110, 120, 125, 128, 130, 130, 133, 134, 138, 139, 141, 150, 150, 152, 156, 157, 159, 160, 160, 161, 162, 259, 260, 262, 263, 264, 266, 268, 268, 269, 273, 273, 274, 290, 294, 296, 297, 299, 300, 307, 308, 309, 310, 311, 314, 316, 319, 324, 326, 331, 332], "A": [20, 20, 29, 29, 32, 36, 42, 49, 50, 52, 56, 56, 62, 72, 74, 75, 77, 81, 84, 85, 86, 89, 92, 106, 107, 108, 110, 111, 119, 128, 129, 130, 131, 132, 132, 139, 140, 142, 149, 151, 152, 155, 157, 158, 158, 160, 160, 164, 258, 260, 262, 262, 263, 266, 268, 268, 270, 273, 274, 276, 288, 294, 296, 299, 300, 301, 304, 306, 309, 310, 313, 315, 318, 318, 323, 326, 330, 333], "L": [23, 24, 29, 29, 32, 36, 44, 46, 48, 54, 57, 59, 61, 72, 72, 73, 78, 83, 83, 85, 86, 87, 92, 105, 106, 108, 110, 112, 119, 127, 127, 129, 131, 132, 132, 139, 140, 141, 149, 150, 152, 154, 158, 158, 158, 160, 161, 164, 260, 261, 262, 263, 264, 264, 267, 269, 269, 271, 273, 274, 291, 295, 296, 297, 298, 300, 304, 307, 309, 312, 312, 316, 317, 321, 322, 327, 329, 330]}, "dispersion_cm-1": {"(ζ, 0, 0)": {"ζ = 0": [0, 0, 0, 18, 34, 34, 46, 49, 50, 54, 57, 58, 63, 72, 75, 77, 79, 83, 86, 87, 88, 91, 93, 104, 106, 107, 108, 110, 120, 125, 128, 129, 131, 132, 133, 138, 139, 142, 149, 151, 152, 156, 157, 159, 160, 160, 161, 162, 260, 260, 263, 263, 264, 264, 267, 268, 270, 273, 274, 275, 291, 296, 297, 297, 298, 298, 306, 307, 308, 309, 314, 315, 316, 318, 322, 327, 329, 334], "ζ = 1/4*": [10, 14, 18, 25, 33, 35, 44, 47, 52, 52, 57, 58, 63, 72, 74, 76, 78, 83, 86, 87, 88, 90, 93, 104, 105, 107, 109, 110, 120, 125, 128, 129, 131, 133, 133, 137, 139, 142, 149, 150, 152, 155, 157, 159, 159, 160, 161, 162, 260, 260, 262, 263, 264, 264, 267, 268, 270, 273, 274, 274, 291, 294, 297, 297, 299, 300, 306, 308, 309, 309, 312, 314, 317, 318, 324, 326, 329, 333], "ζ = 1/2": [15, 21, 23, 32, 34, 37, 42, 45, 48, 53, 58, 59, 62, 73, 74, 75, 78, 83, 85, 88, 88, 90, 93, 103, 105, 108, 109, 110, 120, 125, 127, 129, 131, 133, 134, 137, 139, 142, 150, 150, 152, 156, 157, 158, 160, 160, 161, 162, 259, 260, 262, 263, 264, 264, 267, 268, 270, 272, 273, 274, 290, 294, 297, 297, 299, 300, 306, 308, 309, 310, 311, 314, 317, 318, 324, 326, 331, 332]}, "(ζ, ζ, 0)": {"ζ = 0": [0, 0, 0, 18, 34, 34, 46, 48, 50, 55, 57, 58, 63, 72, 75, 77, 79, 83, 86, 87, 88, 91, 93, 104, 106, 107, 108, 110, 120, 125, 128, 129, 131, 132, 133, 138, 139, 142, 149, 151, 152, 156, 157, 159, 160, 160, 160, 163, 260, 260, 262, 263, 263, 264, 266, 268, 270, 273, 274, 276, 291, 296, 297, 297, 298, 298, 306, 307, 309, 309, 314, 315, 315, 318, 322, 328, 328, 334], "ζ = 1/3*": [19, 24, 27, 27, 34, 35, 42, 44, 50, 52, 56, 60, 62, 73, 74, 75, 78, 82, 85, 87, 88, 90, 93, 104, 105, 107, 109, 109, 120, 125, 128, 129, 130, 133, 134, 138, 138, 141, 150, 150, 152, 156, 157, 158, 160, 160, 161, 162, 259, 260, 262, 263, 264, 267, 267, 269, 270, 272, 273, 274, 290, 293, 295, 299, 299, 300, 307, 307, 309, 309, 311, 314, 317, 320, 323, 327, 330, 332], "ζ = 1/2": [15, 21, 23, 31, 34, 37, 42, 44, 48, 54, 58, 59, 62, 73, 73, 76, 78, 82, 85, 87, 87, 90, 94, 103, 105, 108, 109, 110, 120, 125, 128, 129, 131, 133, 134, 138, 138, 141, 150, 150, 152, 156, 156, 158, 159, 160, 160, 163, 259, 261, 263, 263, 264, 266, 267, 269, 270, 271, 273, 274, 290, 292, 298, 298, 299, 300, 306, 307, 308, 309, 313, 313, 319, 321, 322, 325, 330, 332]}, "(0, 0, ζ)": {"ζ = 0": [0, 0, 0, 18, 34, 34, 48, 48, 49, 57, 57, 59, 63, 72, 75, 77, 79, 83, 86, 86, 88, 91, 93, 104, 106, 107, 108, 110, 120, 125, 129, 129, 131, 132, 133, 138, 138, 142, 149, 151, 152, 156, 157, 159, 160, 160, 160, 162, 259, 260, 262, 263, 264, 264, 267, 268, 270, 273, 274, 276, 291, 296, 297, 297, 298, 298, 306, 307, 309, 309, 314, 315, 317, 318, 322, 327, 328, 334], "ζ = 1/4*": [11, 12, 20, 27, 33, 33, 46, 48, 49, 56, 56, 57, 63, 73, 74, 75, 78, 82, 85, 86, 87, 90, 93, 105, 107, 108, 109, 110, 120, 126, 129, 130, 131, 132, 133, 138, 139, 142, 149, 151, 152, 155, 157, 157, 159, 160, 161, 163, 259, 260, 262, 263, 263, 265, 267, 268, 270, 273, 274, 276, 289, 295, 296, 298, 299, 300, 304, 307, 309, 310, 314, 315, 317, 318, 323, 326, 329, 333], "ζ = 1/2": [20, 20, 29, 29, 32, 36, 42, 49, 50, 52, 56, 56, 62, 72, 74, 75, 77, 81, 84, 85, 86, 89, 92, 106, 107, 108, 110, 111, 119, 128, 129, 130, 131, 132, 132, 139, 140, 142, 149, 151, 152, 155, 157, 158, 158, 160, 160, 164, 258, 260, 262, 262, 263, 266, 268, 268, 270, 273, 274, 276, 288, 294, 296, 299, 300, 301, 304, 306, 309, 310, 313, 315, 318, 318, 323, 326, 330, 333]}}, "density_of_states": {"bin_width_cm-1": 20, "percent_of_modes": [1, 6, 8, 7, 8, 7, 10, 11, 3, 0, 0, 0, 1, 14, 7, 10, 6]}, "mean_frequency_cm-1": 174, "mean_frequency_by_element_cm-1": {"Rb": 52, "W": 127, "Cl": 203}, "debye_temperature_of_the_mean_frequency_K": 333, "widest_gap_cm-1": 94, "branch_groups": [{"branches": 13, "range_cm-1": [0, 63], "kinetic_energy_percent": {"Rb": 43, "W": 32, "Cl": 25}}, {"branches": 10, "range_cm-1": [71, 94], "kinetic_energy_percent": {"W": 55, "Cl": 42}}, {"branches": 5, "range_cm-1": [103, 112], "kinetic_energy_percent": {"Cl": 75, "W": 24}}, {"branches": 10, "range_cm-1": [119, 142], "kinetic_energy_percent": {"Cl": 81, "W": 18}}, {"branches": 10, "range_cm-1": [149, 164], "kinetic_energy_percent": {"Cl": 81, "W": 19}}, {"branches": 12, "range_cm-1": [258, 277], "kinetic_energy_percent": {"Cl": 90}}, {"branches": 18, "range_cm-1": [288, 334], "kinetic_energy_percent": {"Cl": 87, "W": 13}}], "zero_point_energy_meV_per_atom": 32.3, "vibrational_free_energy_meV_per_atom": {"50 K": 31, "100 K": 26, "200 K": 4, "298 K": -29, "600 K": -170, "1000 K": -418}, "vibrational_entropy_J_per_K_mol_atoms": {"50 K": 6.1, "100 K": 14.3, "200 K": 27.2, "298 K": 36.1, "600 K": 52.8, "1000 K": 65.4}, "isochoric_heat_capacity_J_per_K_mol_atoms": {"50 K": 8.5, "100 K": 15.3, "200 K": 21.3, "298 K": 23.1, "600 K": 24.5, "1000 K": 24.8}, "isochoric_specific_heat_at_298_K_J_per_g_K": 0.315, "mean_on_site_force_constant_N_per_m": {"Rb": 15, "W": 266, "Cl": 104}, "rms_displacement_along_one_axis_at_298_K_Å": {"Rb": 0.217, "W": 0.132, "Cl": 0.163}, "rms_displacement_along_one_axis_at_0_K_Å": {"Rb": 0.066, "W": 0.037, "Cl": 0.06}, "rms_displacement_by_axis_at_298_K_Å": {"Rb": {"c": 0.239, "perpendicular to c": 0.205}, "W": {"c": 0.129, "perpendicular to c": 0.133}, "Cl": {"c": 0.16, "perpendicular to c": 0.164}}}, "structure": {"cell": {"a": 9.483, "c": 8.737}, "sites": [["Rb", "2d", "1/3", "2/3", 0.0667], ["W", "6g", 0.0231, 0.2019, 0.6465], ["Cl", "6g", 0.0251, 0.2204, 0.1788], ["Cl", "6g", 0.0446, 0.42, 0.807], ["Cl", "6g", 0.1695, 0.7534, 0.5005]], "relaxed_in": "r²SCAN+U (U = 3 eV on W)", "starting_structure": "a measured one from the Crystallography Open Database"}, "ground_state": {"method": "r²SCAN+U", "program": "dft", "energy_above_hull_meV_per_atom": 142, "magnetic_order": "ferrimagnetic"}, "notes_on_the_results": {"notes": ["The optical frequencies at Γ are without the shift of the longitudinal modes, which takes none above the highest.", "The zone's boundary is listed only where a wave doubles the cell. The softest mode there has 58% of its kinetic energy on W and 34% on Cl.", "The remaining notes are on the crystal's structure and ground state.", "Its volume ends 8% larger than in the measured structure from which it began, which is beyond the usual error.", "The lowest calculated mixture of competing phases rests on the fitted energy of W, with which that metal's compounds are usually off by 0.1 eV for each of its atoms, and seldom by over 0.3. Alloys and other metal-rich compounds of W are left out in r²SCAN+U, and one of them might lower the mixture.", "Its opposed W moments are equal, as in an antiferromagnet, and it counts as ferrimagnetic only because the cell that was calculated lacks the symmetry that relates their sites in the structure that is given.", "In its magnetic order, a distortion shifts atoms by up to 0.10 Å, which is averaged out in the structure that is given.", "A U works against bonds between atoms of Mo or W, and favours moments in their place: in our tests with r²SCAN, it removed the pairs of MoO₂'s measured structure, and took the real La₂Mo₂O₇ from 9 to 67 meV per atom above the hull. Here such atoms have moments and lie near enough to bond, so those moments, the structure and any gap may be false, and the crystal may seem more stable than it is."]}, "run_times": {"this_property": ["r²SCAN+U single point, 703 runs (spin-polarised): from 44 s (26 atoms, 4×4×4 k-mesh) to 4.4 min (52 atoms, 32 k-points) on 16 vCPUs, summing to 22 h.", "PBEsol+U single point, 2 runs (26 atoms, spin-polarised): 28 s (3×3×3 k-mesh) and 38 s (64 k-points) on 16 vCPUs (AMD EPYC).", "PBEsol+U relaxation (26 atoms, 3×3×3 k-mesh, spin-polarised, 7 steps): 55 s on 16 vCPUs (AMD EPYC).", "PBEsol+U single point with band energies, 2 runs (26 atoms, 64 k-points, spin-polarised): 96 s (bands at 106 k-points) and 3.0 min (bands at 67 k-points) on 16 vCPUs.", "PBEsol+U DFPT permittivity and Born charges with their ground state (26 atoms, 3×3×3 k-mesh, further k-points of its own for the field's response, spin-polarised): 3.0 min on 16 vCPUs (AMD EPYC).", "phonopy, phonon spectrum and thermal properties from given force constants (26 atoms): 9 s on 4 vCPUs (AMD EPYC).", "phonopy, phonon density of states from given force constants (26 atoms): 3 s on 4 vCPUs (AMD EPYC).", "phonopy, phonon dispersion from given force constants (26 atoms): 2 s on 4 vCPUs (AMD EPYC).", "Together these used 359 vCPU-hours."]}}